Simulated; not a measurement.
{"material": "CoSn with Fe on 4 of 12 Co sites", "family": "alloyed compounds of solder joints and wire bonds", "design": {"compound": "CoSn", "pad_additive": "Fe", "pad_percent": 30, "solder_additive": "none", "solder_percent": 10}, "formula": "Co2FeSn3", "started_from": "a structure of the plain compound from a list of calculated crystals, which a learned potential may have relaxed", "space_group_of_that_start": "P6/mmm", "method": "r²SCAN, at 0 K, with the cell and atoms relaxed and without spin–orbit coupling", "check_against_measurements": {"summary": "For plain compounds the change of volume passed its check against diffraction, where differences between two missed by 1.6 percentage points (root mean square, 106 crystals), or 2.1 for those of Fe and Co (19). So did an additive's effect on it in alloys without Fe or Co, missing by 0.8 in 10 series. The heat was compared with calorimetry on 52 crystals, and on 11 additions, whose effects it missed by 3.7 kJ for each mole of atoms, against a bar of 2.5, and the energy above rivals is unchecked.", "properties": {"change of volume": {"bar": "missed, with an error in an additive's effect of 1.01 percentage points in alloys with Fe or Co, the only ones that missed, against a bar of 1 and 1.7 for predicting no change", "least_change_taken_as_resolved": "2.2 percentage points"}, "heat of reaction": {"bar": "missed, with an error in a change of 11 kJ for each mole of atoms, against a bar of 8 and 27 for predicting no change", "least_change_taken_as_resolved": "11.1 kJ/mol of atoms"}}}, "warnings": "The compound is in the lowest of the ordered structures that were tried, which isn't always the one that is known, and it may form only when hot or under pressure. Most measured compounds of Cu, Ni, Fe and Co give out more heat than is calculated, so a positive heat needn't mean that one doesn't form. The rivals are the elements and a list of binary compounds, calculated in the same way, with no solid solutions or ternary compounds. Phonons aren't tested.", "volume_change_on_forming_from_the_solid_elements_percent": -9.38, "heat_of_formation_kJ_per_mole_of_atoms": -1.87, "energy_above_its_rivals_kJ_per_mole_of_atoms": 6.03, "rivals_lowest_mixture_by_shares_of_the_atoms": {"Sn": 0.333, "CoFe": 0.333, "CoSn": 0.333}, "largest_move_of_an_atom_on_relaxing_angstrom": 0.29, "largest_strain_of_the_cells_shape_percent": 2.7, "passes_the_test_of_stability": false, "test_of_stability": "On relaxing, no atom moves by over 0.6 Å and the cell's shape strains by at most 12%. The crystal also lies at most 5 kJ for each mole of atoms above its rivals, or, if the compound without additives already lies above its own rivals, at most 5 kJ more than that.", "volume_cubic_angstrom_per_atom": 17.475, "density_g_per_cm3": 8.391, "structure_before_relaxing": {"cell_angstrom": [[-4.2013, 4.5435, 2.6232], [4.2013, -4.5435, 2.6232], [4.2013, 4.5435, -2.6232]], "symbols": ["Co", "Co", "Co", "Sn", "Sn", "Sn", "Fe", "Co", "Fe", "Sn", "Sn", "Sn"], "fractional_positions": [[0.0, 0.0, 0.0], [0.5, 0.75, 0.75], [0.5, 0.0, 0.5], [0.33333, 0.0, 0.83333], [0.66667, 0.0, 0.16667], [-0.0, 0.25, 0.75], [0.0, 0.5, 0.5], [0.5, 0.25, 0.25], [0.5, 0.5, 0.0], [0.33333, 0.5, 0.33333], [0.66667, 0.5, 0.66667], [0.0, 0.75, 0.25]]}, "structure_after_relaxing": {"cell_angstrom": [[-4.353, 4.6487, 2.5908], [4.353, -4.6487, 2.5908], [4.353, 4.6487, -2.5908]], "symbols": ["Co", "Co", "Co", "Sn", "Sn", "Sn", "Fe", "Co", "Fe", "Sn", "Sn", "Sn"], "fractional_positions": [[0.0, 0.0, 0.0], [0.44335, 0.69335, 0.75], [0.5, 0.0, 0.5], [0.33838, 0.0, 0.83838], [0.66162, 0.0, 0.16162], [-0.0425, 0.2075, 0.75], [0.0, 0.5, 0.5], [0.55665, 0.30665, 0.25], [0.5, 0.5, 0.0], [0.33838, 0.5, 0.33838], [0.66162, 0.5, 0.66162], [0.0425, 0.7925, 0.25]]}, "additives_sites": "One ordered arrangement, the lowest that the learned potential PET-MAD found on relaxing candidates. It also gave the starting volume.", "moments_from_a_parallel_start_bohr_magnetons": [0.75, 1.05, 0.75, -0.04, -0.04, -0.03, 2.74, 1.05, 2.74, -0.04, -0.04, -0.03], "unused_percentage": "Where the design's additive is \"none\", nothing is added, and the percentage beside it has no effect.", "run_times": ["search of arrangements with the learned potential PET-MAD (24 atoms): 76 s on 16 vCPUs (AMD EPYC).", "r²SCAN relaxation of the cell, 2 runs (12 atoms): 497 to 835 s each on 16 vCPUs (AMD EPYC, Intel Xeon).", "r²SCAN relaxation of the cell, 2 runs (12 atoms): 422 to 530 s each on 60 vCPUs (AMD EPYC, Intel Xeon)."]}